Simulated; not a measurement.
{"title": "HCl(g) → Cl* + H*, at an adatom and the nearest rest atom (bare In and bare In) on InN(0001)-2×2 with In adatoms", "sort": "dissociative adsorption", "process": "epitaxy on InN from the vapour, or its doping, pretreatment or contamination", "equation": "HCl(g) → Cl* + H*", "surface": "InN(0001)-2×2 with In adatoms: the face that ends in In, with one adatom over a second-layer atom (the T4 site) and one rest atom in each 2×2 unit. It is clean. The site is an adatom and the nearest rest atom (In and In), which are bare. In the equation, * marks a group on the surface.", "molecules": ["hydrogen chloride"], "series": [{"series": "dissociative adsorption, as the crystal changes (reaction: HCl(g) → Cl* + H*; face: (0001)-2×2 with metal adatoms; cover of the other sites: none; site: an adatom and the nearest rest atom)", "what_changes": "the crystal", "here": "InN, at an adatom and the nearest rest atom (bare In and bare In)"}, {"series": "dissociative adsorption, as the reaction changes (crystal: InN; face: (0001)-2×2 with metal adatoms; cover of the other sites: none; at an adatom and the nearest rest atom (bare In and bare In))", "what_changes": "the reaction", "here": "HCl(g) → Cl* + H*"}, {"series": "dissociative adsorption, as the face changes (reaction: HCl(g) → Cl* + H*; crystal: InN; cover of the other sites: none)", "what_changes": "the face", "here": "(0001)-2×2 with metal adatoms, at an adatom and the nearest rest atom (bare In and bare In)"}], "method": {"slab": "The slab has 8 atomic layers, and was built at the bulk's r²SCAN+rVV10 lattice constants. Its lowest two layers are held, as is the underside's ending of H on three dangling bonds in four and BF₃ on the fourth. The top's reconstruction and cover were chosen, and weren't tested against others. For this record DFT relaxed all but the 45 held atoms of the slab's 120 (In₅₁B₃N₄₈H₉F₉), in a periodic cell of 12.25 by 12.25 Å at 120° (1.30 nm²) that is 27.5 Å high.", "dft": "Plane-wave PAW DFT in our DFT code, with a cutoff of 570 eV (around which the plane waves fade out), a 2×2 mesh of k-points shifted from Γ by 0.5 and 0.5 of a step, Gaussian smearing of 0.02 eV and a dipole correction. Each gas is one molecule in a box, at the same cutoff. Structures were converged on r²SCAN+rVV10's own forces, to 0.03 eV/Å unless a doubt says otherwise, by our optimiser, in which a learned potential only chooses the next point. Each energy is then a single point with a search for lower electronic states, magnetic ones included. The values in HSE06-D3(BJ), rev-vdW-DF2 and RPBE are such single points on r²SCAN+rVV10's structures, and not those methods' own minima or saddles. RPBE has no dispersion term, so can put a state that dispersion binds, as it does a large adsorbed molecule, far too high.", "search": "Paths were searched with the potential PET-MAD (PET-MAD-S 1.6, learned from r²SCAN without spin), with D3(BJ) added. From 2 choices of reacting atoms it relaxed 102 poses with the bonds half made, tried to climb from 10 of them to saddles, and drove the bonds from 10 other starts, and found 6 paths, repeats included. The choices were of these sorts: Cl goes to the In adatom and H to the In rest atom; Cl goes to the In rest atom and H to the In adatom. One of the lowest paths was then tried in DFT. Each saddle has a negative curvature in DFT, and was followed down on both sides. A lower path, or another reaction altogether, may exist. Any barrier between the gas and the path's start wasn't searched for in DFT.", "zero_point_terms": "They are harmonic, from the vibrations of 10 atoms at and around the reacting bonds, with all the others held. Each is for r²SCAN+rVV10's own states, and needn't suit a method whose value is between others.", "warnings": "The optimiser's points go through the program's interface for dynamics, which can warn of a trajectory's energy whenever the search jumps to an unrelated structure. A real change of electronic state at a given structure shows against its single point, and is then listed as a doubt."}, "known_errors": ["This sort of step missed our check against measurements. Against 3 measured activation energies of hydrides' and HCl's sticking on Si(001) and Ge(001), with zero-point terms added and the lowest of our mechanisms for each, r²SCAN+rVV10 was off by 0.33 eV on average (98% of their mean size), and too low in each. On the same structures the error was 0.26 eV (77%) in HSE06-D3(BJ), 0.21 eV (62%) in rev-vdW-DF2, 0.19 eV (57%) in RPBE. An apparent activation energy of sticking is only a rough measure of the saddle's energy from the gas.", "In 94 random steps of this kind, a second search with two to four times the tries found a path more than 0.1 eV lower, or one with no barrier, in 6, where barriers averaged 1.0 eV. Six slower ones hadn't ended, and neither search can find a mechanism that wasn't among its routes.", "On our structures, mostly of non-metals, VASP's single points repeated 133 of r²SCAN+rVV10's barriers to 0.008 eV on average (1% of their mean size), and 159 reaction energies to 0.012 eV (1%). A finer k-mesh moved such values by under 0.01 eV on average (under 1%), and by 0.17 eV at most.", "Energies are electronic ones, extrapolated to no smearing, with no zero-point, thermal or entropy terms and no spin–orbit coupling. They hold for this slab and coverage, and the slab's size wasn't varied for this case."], "doubts": ["Some of these results are doubtful; see the notes after them."], "reacting_bonds": {"site_and_mechanism": "Cl goes to the In adatom and H to the In rest atom", "bonds_to_form": ["Cl121–In119", "H122–In3"], "bonds_to_break": ["Cl121–H122"]}, "outcome": "One saddle was found on the path.", "values": [{"quantity": "barrier", "definition": "The energy of the saddle less that of the path's start.", "eV": {"r²SCAN+rVV10": 0.07, "HSE06-D3(BJ)": 0.09, "rev-vdW-DF2": 0.12, "RPBE": 0.17}, "agreement": "The slab's 3 methods with dispersion span 0.05 eV.", "zero_point_term_to_add_eV": {"r²SCAN+rVV10": -0.05}}, {"quantity": "saddle's energy from the gas", "definition": "The energy of the saddle less that of the reactants apart. It's negative where the saddle lies below the gas's level.", "eV": {"r²SCAN+rVV10": -0.07, "HSE06-D3(BJ)": -0.03, "rev-vdW-DF2": -0.12, "RPBE": 0.17}, "agreement": "The slab's 3 methods with dispersion agree on the sign, and span 0.09 eV. RPBE, without dispersion, has the opposite sign to r²SCAN+rVV10.", "zero_point_term_to_add_eV": {"r²SCAN+rVV10": -0.04}}, {"quantity": "reverse barrier", "definition": "The energy of the saddle less that of the path's end.", "eV": {"r²SCAN+rVV10": 1.7, "HSE06-D3(BJ)": 1.77, "rev-vdW-DF2": 1.4, "RPBE": 1.54}, "agreement": "The slab's 3 methods with dispersion span 0.37 eV, or 22% of r²SCAN+rVV10's value.", "zero_point_term_to_add_eV": {"r²SCAN+rVV10": -0.06}}, {"quantity": "adsorption energy", "definition": "The energy of the path's start less that of the reactants apart. It's negative where the gas binds. The value includes a change of the surface's own, in which In4–In119 parted. Only places near the reacting sites were searched.", "eV": {"r²SCAN+rVV10": -0.14, "HSE06-D3(BJ)": -0.12, "rev-vdW-DF2": -0.23, "RPBE": 0.0}, "agreement": "The slab's 3 methods with dispersion agree on the sign, and span 0.11 eV, or 79% of r²SCAN+rVV10's value.", "zero_point_term_to_add_eV": {"r²SCAN+rVV10": 0.01}}, {"quantity": "reaction energy", "definition": "The energy of the path's end less that of the reactants apart. It's negative where the step releases energy. The product is the minimum in which this path ends, and may not be the lowest.", "eV": {"r²SCAN+rVV10": -1.78, "HSE06-D3(BJ)": -1.8, "rev-vdW-DF2": -1.52, "RPBE": -1.37}, "agreement": "The slab's 3 methods with dispersion agree on the sign, and span 0.28 eV, or 16% of r²SCAN+rVV10's value. RPBE, without dispersion, has the same sign as r²SCAN+rVV10.", "zero_point_term_to_add_eV": {"r²SCAN+rVV10": 0.02}}, {"quantity": "reaction energy to the lowest product found", "definition": "The same equation's energy, to the lowest product of a separate search over sites and conformers, which a learned potential proposed and DFT relaxed. No path to that product was calculated. This case's series take this value. Its route or site, before it relaxed: Cl goes to the In rest atom and H to the In adatom. In it In3 is bonded to N15, N13, N17 and Cl121; In119 is bonded to H122, In1, In4 and In6; Cl121 is bonded to In3; H122 is bonded to In6 and In119.", "eV": {"r²SCAN+rVV10": -2.24, "HSE06-D3(BJ)": -2.26, "rev-vdW-DF2": -1.96, "RPBE": -1.53}, "agreement": "The slab's 3 methods with dispersion agree on the sign, and span 0.30 eV, or 13% of r²SCAN+rVV10's value. RPBE, without dispersion, has the same sign as r²SCAN+rVV10."}], "rate_constants": {"about": "log₁₀ of rates in s⁻¹ over one saddle at one site, by harmonic transition-state theory. Each takes its method's energies, and r²SCAN+rVV10's quantum vibrations of the atoms that the zero-point terms cover, with those under 50 cm⁻¹ raised to that. The spread is that of the methods with dispersion. It isn't the whole error, since tunnelling, other paths, anharmonic motion and the other atoms' entropy are left out. None is given where a barrier is too low for the theory, or from a molecule that the method binds by under 3kT. They haven't been checked against measurements, and aren't rates of growth or etching.", "tables": [{"of": "From the gas over the saddle. It's for a free site and an ideal gas at 1 Torr, and holds while adsorbed molecules mostly desorb again. None is given where they would mostly fill the site.", "rates": [{"celsius": 400, "log10_per_second": {"r²SCAN+rVV10": 3.7, "HSE06-D3(BJ)": 3.4, "rev-vdW-DF2": 4.0, "RPBE": 1.9}, "spread_in_decades": 0.6}, {"celsius": 550, "log10_per_second": {"r²SCAN+rVV10": 3.6, "HSE06-D3(BJ)": 3.4, "rev-vdW-DF2": 3.9, "RPBE": 2.2}, "spread_in_decades": 0.5}, {"celsius": 700, "log10_per_second": {"r²SCAN+rVV10": 3.6, "HSE06-D3(BJ)": 3.4, "rev-vdW-DF2": 3.8, "RPBE": 2.3}, "spread_in_decades": 0.4}]}, {"of": "From the path's start over the saddle. The molecule can desorb instead, so this doesn't rank gases by how readily they react.", "rates": [{"celsius": 400, "log10_per_second": {"r²SCAN+rVV10": null, "HSE06-D3(BJ)": null, "rev-vdW-DF2": 11.1, "RPBE": null}}, {"celsius": 550, "log10_per_second": {"r²SCAN+rVV10": null, "HSE06-D3(BJ)": null, "rev-vdW-DF2": 11.2, "RPBE": null}}]}, {"of": "Backwards from the path's end over the saddle.", "rates": [{"celsius": 400, "log10_per_second": {"r²SCAN+rVV10": 0.7, "HSE06-D3(BJ)": 0.2, "rev-vdW-DF2": 3.0, "RPBE": 1.9}, "spread_in_decades": 2.8}, {"celsius": 550, "log10_per_second": {"r²SCAN+rVV10": 3.0, "HSE06-D3(BJ)": 2.6, "rev-vdW-DF2": 4.9, "RPBE": 4.0}, "spread_in_decades": 2.3}, {"celsius": 700, "log10_per_second": {"r²SCAN+rVV10": 4.6, "HSE06-D3(BJ)": 4.3, "rev-vdW-DF2": 6.2, "RPBE": 5.5}, "spread_in_decades": 1.9}]}]}, "notes": ["HSE06-D3(BJ)'s values are less sure, since the program warned of the path's start (gap may close).", "In HSE06-D3(BJ) the total moment of the path's end doesn't fit the number of electrons, since levels are partly filled over the k-points. A state with a gap may lie lower in that method.", "In rev-vdW-DF2 the atoms' moments differ much from r²SCAN+rVV10's in the surface before the step.", "In RPBE the atoms' moments differ much from r²SCAN+rVV10's in the surface before the step."], "states": {"about": "All of these are r²SCAN+rVV10's, unless a key names another method. An atom's number is its place in the cell, and a bonded neighbour is any atom within about 1.3 times the sum of the covalent radii, which at a saddle can be a mere contact. Energies count from the surface before the step, with any arriving gas far away. An imaginary wavenumber is from DFT's curvature along a direction that the optimiser's model gave, so its size is a lower limit. Stiff vibrations are the harmonic ones above 1300 cm⁻¹, of the atoms around the reacting bonds alone. Atoms' moments are Hirshfeld's. A slab's gap and edges are those of the whole thin slab at its k-points, surface states and underside included, so they aren't the material's own. Those points omit Γ, so they can overstate even the slab's gap, and serve only to compare states. Where a molecule has no bound empty level, its LUMO is a state of its box. The dipole is the whole cell's, and is positive where its positive end is on top.", "in_order": [{"state": "the surface before the step", "is": "a minimum", "bonded_neighbours_Å": {"In3": "N17 2.11, N15 2.11, N13 2.11", "In119": "In1 2.82, In4 2.84, In6 2.84"}, "bader_charges_e": {"In3": 1.45, "In119": 0.04}, "gap_eV": {"r²SCAN+rVV10": 0.1, "HSE06-D3(BJ)": 0.28}, "band_edges_from_the_vacuum_eV": {"r²SCAN+rVV10": {"highest_filled": -4.46, "lowest_empty": -4.36}, "HSE06-D3(BJ)": {"highest_filled": -4.49, "lowest_empty": -4.21}}, "dipole_e_Å": 1.6}, {"state": "the arriving gas", "is": "a molecule of HCl", "lengths_Å": {"Cl121–H122": 1.28}, "stiff_vibrations_per_cm": [2973], "bonded_neighbours_Å": {"Cl121": "H122 1.28", "H122": "Cl121 1.28"}, "bader_charges_e": {"Cl121": -0.29, "H122": 0.29}, "homo_lumo_gap_eV": {"r²SCAN+rVV10": 7.77, "HSE06-D3(BJ)": 8.29}}, {"state": "the path's start", "is": "a minimum", "energy_eV": -0.14, "lengths_Å": {"Cl121–In119": 3.9, "H122–In3": 3.06, "Cl121–H122": 1.31}, "stiff_vibrations_per_cm": [2497], "bonded_neighbours_Å": {"In3": "N15 2.17, N13 2.22, N17 2.22, In119 2.91", "In119": "In1 2.86, In6 2.89, In3 2.91", "Cl121": "H122 1.31", "H122": "Cl121 1.31"}, "bader_charges_e": {"In3": 1.08, "In119": 0.13, "Cl121": -0.39, "H122": 0.27, "sum over the atoms from the gas": -0.11}, "moments_muB": {"cell": 0.0}, "gap_eV": {"r²SCAN+rVV10": 0.1, "HSE06-D3(BJ)": 0.18}, "dipole_e_Å": 1.56, "other_bonds_since_the_reactants": "In3–In119 formed, and In4–In119 parted"}, {"state": "the saddle", "is": "a saddle", "energy_eV": -0.07, "lengths_Å": {"Cl121–In119": 2.86, "H122–In3": 2.41, "Cl121–H122": 1.43}, "angles_deg": {"H122–Cl121–In119": 57, "Cl121–H122–In3": 172}, "imaginary_wavenumber_per_cm": 148, "bonded_neighbours_Å": {"In3": "N15 2.21, N17 2.24, N13 2.24, In119 3.07", "In119": "In1 2.84, In6 2.84, In3 3.07, Cl121 2.86", "Cl121": "H122 1.43, In119 2.86", "H122": "Cl121 1.43"}, "bader_charges_e": {"In3": 0.98, "In119": 0.27, "Cl121": -0.46, "H122": 0.18, "sum over the atoms from the gas": -0.28}, "moments_muB": {"cell": 0.0}, "gap_eV": {"r²SCAN+rVV10": 0.14, "HSE06-D3(BJ)": 0.29}, "dipole_e_Å": 1.56, "other_bonds_since_the_reactants": "In4–In119 parted"}, {"state": "the path's end", "is": "a minimum", "energy_eV": -1.78, "lengths_Å": {"Cl121–In119": 2.36, "H122–In3": 1.86, "Cl121–H122": 3.41}, "stiff_vibrations_per_cm": [1333], "bonded_neighbours_Å": {"In3": "H122 1.86, N15 2.16, N13 2.16, N17 2.18", "In119": "H122 2.07, Cl121 2.36, In1 2.85, In6 2.85", "Cl121": "In119 2.36", "H122": "In3 1.86, In119 2.07"}, "bader_charges_e": {"In3": 1.44, "In119": 0.66, "Cl121": -0.62, "H122": -0.44, "sum over the atoms from the gas": -1.06}, "moments_muB": {"cell": 1.0, "In120": 0.3, "In7": 0.23, "In9": 0.12}, "gap_eV": {"r²SCAN+rVV10": 0.0, "HSE06-D3(BJ)": 0.0}, "dipole_e_Å": 1.13, "other_bonds_since_the_reactants": "In119–H122 formed, and In4–In119 parted"}]}, "structures": {"about": "Positions in Å of the reacting groups and the atoms that hold them, with the vacuum along +z. The slab is periodic in its plane, so two bonded atoms may be printed a cell apart. The minima and saddles are r²SCAN+rVV10's.", "the path's start": "In1 4.08 -0.04 17.47; In3 0.95 1.76 17.37; In6 4.07 3.57 17.47; N13 2.05 0.01 16.57; N15 -1.07 1.77 16.60; N17 2.05 3.52 16.58; In119 3.00 1.74 19.44; Cl121 -0.28 1.78 21.54; H122 0.25 1.76 20.35", "the saddle": "In1 4.04 -0.06 17.41; In3 1.02 1.76 17.48; In6 4.05 3.59 17.41; N13 2.04 0.00 16.55; N15 -1.02 1.77 16.63; N17 2.04 3.53 16.56; In119 3.35 1.76 19.48; Cl121 1.17 1.75 21.31; H122 0.98 1.75 19.89", "the path's end": "In1 4.05 0.02 17.49; In3 1.02 1.74 17.28; In6 4.06 3.54 17.51; N13 2.06 -0.01 16.56; N15 -1.03 1.75 16.61; N17 2.05 3.53 16.57; In119 3.42 1.77 19.65; Cl121 3.21 1.77 22.00; H122 1.42 1.78 19.09"}, "notes_on_the_results": {"doubts": ["In the path's start the surface's own atoms have moments of 0.7 μB in all, which the surface before the step lacks. The values include that change.", "A lower electronic state turned up at the path's start and the path's end, and was relaxed there. The path itself was followed in a higher one.", "One of the potential's lowest adsorbed complexes reacted as DFT relaxed it, by this step or another, so there may be a way with no barrier, or a deeper well before the saddle.", "In the path's end the total moment doesn't fit the number of electrons, since levels are partly filled. That is no true spin state of one reacting site.", "In the lowest product the total moment doesn't fit the number of electrons, since levels are partly filled. That is no true spin state of one reacting site.", "The program warned of the electronic state or energy of the path's end (unconfirmed state)."]}, "run_times": ["relaxations with the learned potential PET-MAD and D3(BJ) (120 atoms): 31 s on 8 vCPUs (AMD EPYC).", "search for the step's paths with the learned potential PET-MAD and D3(BJ) (122 atoms): 2,146 s on 16 vCPUs (Intel Xeon).", "r²SCAN+rVV10 relaxation in our DFT code, with the learned potential PET-MAD choosing the steps, 9 runs (120 to 122 atoms): 133 to 1,294 s each on 16 vCPUs (AMD EPYC, Intel Xeon).", "r²SCAN+rVV10 single point in our DFT code, with a search for lower electronic states, 12 runs (120 to 122 atoms): 572 to 2,895 s each on 16 vCPUs (AMD EPYC, AMD EPYC 9755, Intel Xeon, Intel Xeon Platinum 8375C).", "r²SCAN+rVV10 relaxation of a molecule in our DFT code, with the learned potential PET-MAD choosing the steps (2 atoms): 20 s on 8 vCPUs (Intel Xeon).", "r²SCAN+rVV10 single point of a molecule in our DFT code, with a search for lower electronic states (2 atoms): 26 s on 8 vCPUs (Intel Xeon).", "r²SCAN+rVV10 search for saddles and their ends in our DFT code, with the learned potential PET-MAD choosing the steps (122 atoms): 827 s on 16 vCPUs (AMD EPYC).", "search for the lowest product with the learned potential PET-MAD and D3(BJ) (122 atoms): 228 s on 16 vCPUs (AMD EPYC).", "rev-vdW-DF2 single point in our DFT code, with a search for lower electronic states, 2 runs (120 to 122 atoms): 357 to 838 s each on 16 vCPUs (AMD EPYC, AMD EPYC 9755).", "RPBE single point in our DFT code, with a search for lower electronic states, 2 runs (120 to 122 atoms): 719 to 754 s each on 16 vCPUs (AMD EPYC, AMD EPYC 9755).", "HSE06-D3(BJ) single point in our DFT code, with a search for lower electronic states, 2 runs (120 to 122 atoms): 37 to 38 s each on one H100.", "rev-vdW-DF2 single point of a molecule in our DFT code, with a search for lower electronic states (2 atoms): 41 s on 8 vCPUs (Intel Xeon).", "RPBE single point of a molecule in our DFT code, with a search for lower electronic states (2 atoms): 18 s on 8 vCPUs (Intel Xeon).", "HSE06-D3(BJ) single point of a molecule in our DFT code, with a search for lower electronic states (2 atoms): 38 s on 8 vCPUs (Intel Xeon).", "rev-vdW-DF2 single points on 3 structures in our DFT code, with a search for lower electronic states (122 atoms): 1,398 s on 16 vCPUs (AMD EPYC).", "RPBE single points on 3 structures in our DFT code, with a search for lower electronic states (122 atoms): 1,256 s on 16 vCPUs (AMD EPYC).", "HSE06-D3(BJ) single points on 3 structures in our DFT code, with a search for lower electronic states (122 atoms): 133 s on one H100.", "r²SCAN+rVV10 force constants by finite differences in our DFT code, 4 runs (120 to 122 atoms): 2,680 to 7,652 s each on 16 vCPUs (AMD EPYC, Intel Xeon).", "r²SCAN+rVV10 force constants by finite differences in our DFT code (2 atoms): 137 s on 8 vCPUs (Intel Xeon)."]}